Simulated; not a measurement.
{"formula": "V11Al", "space_group": "Immm", "property": "electric field gradients and quadrupole couplings", "method": {"name": "r²SCAN", "program": "dft", "known_error": "In our tests on 74 crystals, none a known magnet or with a U, 83 quadrupole couplings lay typically 10% from the measured ones, but small ones can be far off, and in four salts with nearly degenerate d orbitals Fe's Mössbauer splittings were mostly 1.6 to 3 times too large."}, "notes": ["The gradients are for atoms at rest. Vzz is the tensor's principal value of largest size. A coupling is the size of eQVzz/h, for the isotope's tabulated quadrupole moment Q (Stone, IAEA, INDC(NDS)-0833, 2021). A site's number counts its element's sites in the structure's order.", "The gradients are those of the magnetic state, whose order, uneven filling of the orbitals or slight distortion can give a site a gradient or an asymmetry that the structure's symmetry forbids. Where it makes a site's atoms differ, the largest is given. An NQR line leaves out the hyperfine field of that order, which would split it.", "The remaining notes are on the crystal's structure and ground state.", "r²SCAN can give a metal moments that are too large, or that the real one lacks, and can choose the wrong order."], "values": {"sites": {"V1": {"Vzz_1e21_V_per_m2": 4.64, "asymmetry": 0.21, "isotope": "51V", "quadrupole_coupling_size_MHz": 5.83, "highest_NQR_line_MHz": 1.24}, "V2": {"Vzz_1e21_V_per_m2": 1.26, "asymmetry": 0.25, "isotope": "51V", "quadrupole_coupling_size_MHz": 1.58, "highest_NQR_line_MHz": 0.338}, "V3": {"Vzz_1e21_V_per_m2": -2.33, "asymmetry": 0.34, "isotope": "51V", "quadrupole_coupling_size_MHz": 2.93, "highest_NQR_line_MHz": 0.621}, "V4": {"Vzz_1e21_V_per_m2": 0.47, "asymmetry": 0.72, "isotope": "51V", "quadrupole_coupling_size_MHz": 0.586, "highest_NQR_line_MHz": 0.119}, "V5": {"Vzz_1e21_V_per_m2": 1.15, "asymmetry": 0.76, "isotope": "51V", "quadrupole_coupling_size_MHz": 1.45, "highest_NQR_line_MHz": 0.291}, "Al": {"Vzz_1e21_V_per_m2": 0.24, "asymmetry": 0.12, "Vzz_axis": "along b", "isotope": "27Al", "quadrupole_coupling_size_MHz": 0.842, "highest_NQR_line_MHz": 0.252}}}, "structure": {"cell": {"a": 4.263, "b": 6.03, "c": 12.776}, "sites": [["V", "2a", 0, 0, 0], ["V", "4h", 0, 0.268, 0.5], ["V", "4i", 0, 0, 0.3375], ["V", "4j", 0.5, 0, 0.1683], ["V", "8l", 0, 0.2431, 0.1725], ["Al", "2d", 0.5, 0, 0.5]], "relaxed_in": "r²SCAN", "starting_structure": "a guess, made by putting other elements into another crystal's structure, and relaxing or resizing it with learned potentials"}, "ground_state": {"method": "r²SCAN", "program": "dft", "energy_above_hull_meV_per_atom": 16, "magnetic_order": "antiferromagnetic"}, "notes_on_the_results": {"notes": ["By Löwdin's projections, Al's p orbital along the axis of Vzz holds 0.96 electrons, and the two across it 0.98 each on average. These counts move charge from anions to cations, so they compare only between sites with like neighbours, and to about 0.03 electron. In our tests an imbalance of under 0.2 electron followed the gradient poorly.", "At V1, V2, V3, V4 and V5, a coarser mesh of k-points may change the gradient by up to a quarter, or by 0.04 × 10²¹ V/m² where it is small."]}, "run_times": {"this_property": ["r²SCAN single point with electric field gradients, 2 runs (12 atoms, spin-polarised): 67 s (540 k-points) and 1.7 min (1,125 k-points) on 16 vCPUs (AMD EPYC).", "r²SCAN single point (12 atoms, 540 k-points, spin-polarised): 71 s on 16 vCPUs (AMD EPYC).", "Together these used 64 vCPU-minutes."]}}